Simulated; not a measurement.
{"step": "CH3CH(CH3)OH* → CH3C(CH3)OH* + H*", "covered_by": "CO*, 10 in the cell, or 9.9 a nm²", "face": "Rh(111)", "about": "Part of a network of reactions for the thermal atomic layer deposition of Rh on itself. The slab was cut from the crystal at rev-vdW-DF2's lattice (a = 3.811 Å), and is 6.6 Å thick, with its lowest 50% of atoms held. In rev-vdW-DF2's tests of this slab with Cl, CO and an adatom, a finer k-mesh than the energies' moved an energy of adsorption by up to 0.01 eV (0.6%), a wider cell (where the site was the same) by 0.04 eV (2.1%), and more held layers by 0.06 eV (3.0%), where the percentages are of those energies' mean size. The clean slab has no moment in rev-vdW-DF2, but r²SCAN+rVV10 has a magnetic state that is 3 meV an atom lower, which isn't used.", "method": "Plane-wave PAW DFT in our DFT code. rev-vdW-DF2 made the structures and vibrations, from starts that learned potentials proposed, and r²SCAN+rVV10, optB88-vdW and RPBE are single points on those structures. optB88-vdW is close kin to rev-vdW-DF2, so their agreement shows little. RPBE has no dispersion, so it binds large fragments too weakly, to the slab and to each other. A star marks what is adsorbed. Energies are electronic, with no zero-point energy unless they say so. PET-MAD ran with D3 dispersion. The slab is Rh64, with its lowest 32 atoms held, in a cell of 1.01 nm² by 25 Å, with a dipole correction. Its k-mesh is 2×2 shifted for structures and 3×3 shifted for energies, which are extrapolated from a Gaussian smearing of 0.2 eV. Each energy had a search for lower electronic states. rev-vdW-DF2's also tested for a magnet, and the other methods have spin only where it found one. In a bond or a structure the slab's atoms are marked (s) and the layer's (l), and z is from the slab's highest atom under the layer alone. Atoms count as bonded within 1.22 times the sum of their covalent radii plus 0.1 Å, and hollows of different stacking aren't told apart. Wavenumbers are with the slab held still, so by the reduced mass the stretch of a bond to one of its atoms is too low, by up to about half where that atom is much the lighter. The layer is held still too, so the stretch of a heavy atom's bond to one of its light atoms can be several times too low. The layer's copies are spectators, and whatever the equation names is added to them. Every structure has that same count, which stay whole on the slab but are arranged anew, and its energy is taken against the layer alone, as its own search arranged it, which needn't be the lowest way. What is added can squeeze the spectators into the rest of a small cell, which can cost more than on a wide face at this coverage. Only a metal atom that is added, bare or in a complex, may bond to spectators, and not if one of its ligands is their like. Any other bond to one counts as another species, and so as another step. Whether such a layer would form, or last at a process's temperature, isn't tested here. Each reactant and product is at its lowest found, in a cell of its own with the whole layer.", "the_layer_alone_in_rev-vdW-DF2": {"copies_by_their_bonds": {"C to 3 Rh": 6, "C to 2 Rh": 2, "C to 1 Rh": 2}}, "search": "The learned potential PET-MAD began 18 scans and 40 guesses with the bonds half made, tried tops in 64 further arrangements of the spectators, and refined the lowest. DFT tried 3 of its lowest paths, and a lower one may exist. Moves between sites, of the spectators too, are taken to be faster than the step.", "known_errors": ["Against 15 barriers of small molecules on Ru, Rh, Ir and NiAl, derived from measurements (three are those of functionals that match molecular beams, one of them RPBE), the mean absolute error was 0.41 eV (46% of the mean size) in rev-vdW-DF2, 0.50 (55%) in r²SCAN+rVV10, 0.35 (39%) in optB88-vdW and 0.16 (18%) in RPBE. On average rev-vdW-DF2 put the 7 from the gas 0.56 eV (77%) too low, the 5 splittings on the surface 0.29 eV (31%) too low and the 3 recombinations 0.28 eV (22%) too high. In rev-vdW-DF2, 29 differences between them of over 0.2 eV (0.87 on average) were 58% off, and 86% had the right sign. So rev-vdW-DF2 missed our pass mark (0.2 eV and 25%, with differences under 50% off and 85% right in sign). RPBE met it. Trends between faces are barely tested. No measured case had a halogen, a precursor or a large ligand, or was on Mo or a silicide.", "That check is of clean faces. Among spectators only two values were checked, water's binding among O on Ru and CO's barrier to burning among O on Rh (with 0.44 of a layer, against the measured 0.5), and the mean absolute error was 0.18 eV (20% of the mean size) in rev-vdW-DF2, 0.33 (37%) in r²SCAN+rVV10, 0.18 (21%) in optB88-vdW and 0.27 (30%) in RPBE. These are too few for a pass.", "A lower arrangement may exist. A fragment that is no step's reactant has seldom had such a start.", "Of 161 random states and tops on covered faces, a search twice as long from another seed found one lower by over 0.1 eV for 29 (18%), by 1.12 eV at most, and only a higher one for 25. It found one for 1 of the 2 that had none.", "In 14 random cases with no spin in the narrower cells, VASP's r²SCAN+rVV10 gave the saddles' heights over their two ends within 0.008 eV of this program's on average (1.0% of their mean size), and 0.04 eV at worst."], "outcome": "The top is a saddle that was converged on DFT's forces, with a negative curvature along its mode. DFT relaxations from its two sides gave the structures before and after it. Those could stop at 0.05 eV/Å, so either may be a shelf and no true minimum.", "top_above_the_reactants_eV": {"covered": {"rev-vdW-DF2": 0.65, "r²SCAN+rVV10": 0.76}, "clean": {"rev-vdW-DF2": 0.79, "r²SCAN+rVV10": 0.76, "optB88-vdW": 0.88, "RPBE": 1.1}}, "top_above_the_free_molecule_eV": {"covered": {"rev-vdW-DF2": -0.08, "r²SCAN+rVV10": -0.28, "optB88-vdW": -0.02, "RPBE": 1.82, "range": "2.10 eV, 382% of their mean size (0.26 eV without RPBE)", "signs": "differ, but only by RPBE's"}, "clean": {"rev-vdW-DF2": -0.04, "r²SCAN+rVV10": -0.27, "optB88-vdW": -0.02, "RPBE": 1.16}}, "rates": {"about": "By transition-state theory, at kT/h over the highest in free energy of the top and the two sides, with no tunnelling, diffusion or count of equivalent paths. Where two fragments meet, a constant is per site, and is to be multiplied by both coverages. The adsorbate's atoms vibrate harmonically on a rigid slab, with imaginary modes and those under 50 cm⁻¹ raised to that, which understates the entropy of what is loosely bound. They leave out the layer's own vibrations and the entropy of its arrangements. The products apart have no energy here, so no rise to them is counted.", "°C": [200, 300, 400], "forward": {"rev-vdW-DF2_zero_point_change_to_the_top_eV": -0.17, "rev-vdW-DF2_prefactor_over_the_top_at_300_°C_per_s": "6.5e+12", "log10_rate_constant_per_s": {"rev-vdW-DF2": [7.7, 8.7, 9.3], "r²SCAN+rVV10": [6.5, 7.7, 8.5], "optB88-vdW": [5.4, 6.7, 7.7], "RPBE": [4.0, 5.6, 6.7], "range": [3.7, 3.1, 2.6], "range_without_RPBE": [2.3, 2.0, 1.6]}}, "from_the_gas": {"about": "Of an ideal gas that is trapped at every collision, and then either leaves or takes this step, on 15 sites a nm². It assumes a free way to where the path begins, which may be a ready hole in the layer, so the real chance may be orders of magnitude lower.", "collisions_per_site_and_s_at_10_Pa": [10000.0, 9500.0, 8700.0], "log10_chance_per_collision_if_the_way_in_is_free": {"rev-vdW-DF2": [-3.3, -3.5, -3.6], "r²SCAN+rVV10": [-1.2, -1.7, -2.1], "optB88-vdW": [-3.9, -4.0, -4.0], "RPBE": [-23.5, -20.2, -17.8], "range": [22.3, 18.5, 15.7], "range_without_RPBE": [2.7, 2.3, 1.9]}}}, "in_rev-vdW-DF2": {"apart": {"CH3CH(CH3)OH*": "O to 1 Rh", "H*": "H to 3 Rh"}, "along_the_path": {"before": {"eV_against_the_top_on_the_structures_mesh": -0.68, "parting_C5–H6_Å": 1.11, "bonded": "O to 1 Rh"}, "top": {"eV_against_the_top_on_the_structures_mesh": 0.0, "parting_C5–H6_Å": 1.62, "bonded": "H to 1 Rh"}, "after": {"eV_against_the_top_on_the_structures_mesh": -0.4, "parting_C5–H6_Å": 2.76, "bonded": "H to 1 Rh"}}, "at_the_top": {"bonds_to_the_slab_Å": {"H6–Rh(s)": [1.72]}, "own_bonds_Å": {"C1–C5": 1.49, "C5–C7": 1.49, "C5–O11": 1.33}, "bader_charge_e": 0.5, "bader_charges_e": {"C1": 0.03, "C5": 0.62, "C7": 0.01, "O11": -1.08}, "work_function_eV": {"the_layer_alone": 7.07, "with_it": 6.06}, "wavenumbers_cm-1": "496i 108 116 128 162 173 188 205 229 416 470 675 708 795 835 887 904 968 1009 1150 1235 1337 1354 1362 1377 1412 1426 1442 1453 2921 2932 3054 3068 3111 3131 3266", "to_the_nearest_spectators_Å": ["H12–O(l) 1.81", "H10–O(l) 2.20", "H2–O(l) 2.21"], "structure_Å": "C1 0.00 0.00 3.55; H2 -0.56 -0.68 2.90; H3 0.07 -0.49 4.54; H4 -0.54 0.94 3.67; C5 1.40 0.23 3.10; H6 1.10 0.78 1.61; C7 2.12 1.39 3.71; H8 2.32 1.11 4.76; H9 3.09 1.60 3.24; H10 1.50 2.29 3.71; O11 2.10 -0.87 2.84; H12 3.07 -0.67 2.83; Rh(s) 0.93 0.90 -0.10; O(l) 4.67 0.11 2.48; O(l) 0.78 3.98 2.51; O(l) -0.30 -2.83 2.49"}}, "notes": ["In RPBE the reactant lies above the free molecule at this structure, so barriers and rates from that state mean little there."], "doubts": ["The barrier to getting through the layer from the gas has no estimate here, and may be what limits this step.", "Some of these results are doubtful; see the notes after them."], "notes_on_the_results": {"doubts": ["Past the top one product has yet to bond to the surface. DFT didn't follow the rest of the way, so the barrier may be too low."]}, "run_times": ["a search for a fragment's layers with the learned potential PET-MAD (104 atoms): 1,546 s on 16 vCPUs (AMD EPYC).", "anneals by molecular dynamics, and relaxations with a learned potential, and not DFT (84 atoms): 80 s on one shared H100.", "relaxations with a learned potential, and not DFT (84 atoms): 2 s on one shared H100.", "rev-vdW-DF2 relaxation of a slab in our DFT code, 4 runs (84 atoms): 51 to 101 s each on 16 vCPUs (AMD EPYC).", "rev-vdW-DF2 single point on a slab in our DFT code, with a search for lower electronic states, 3 runs (84 to 96 atoms): 80 to 374 s each on 16 vCPUs (AMD EPYC, Intel Xeon).", "a search for a fragment's poses with the learned potential PET-MAD (76 atoms): 473 s on 16 vCPUs (AMD EPYC).", "a search for a step's saddles with the learned potential PET-MAD, 2 runs (76 to 96 atoms): 1,093 to 1,793 s each on 16 vCPUs (AMD EPYC).", "a search for a fragment's poses among spectators with the learned potential PET-MAD (96 atoms): 441 s on 16 vCPUs (AMD EPYC).", "rev-vdW-DF2 search for a saddle and its ends in our DFT code, with the learned potential PET-MAD choosing the steps (96 atoms): 1,800 s on 16 vCPUs (AMD EPYC).", "r²SCAN+rVV10 single point on a slab in our DFT code, with a search for lower electronic states, 2 runs (84 to 96 atoms): 148 to 171 s each on 16 vCPUs (AMD EPYC).", "optB88-vdW single point on a slab in our DFT code, with a search for lower electronic states, 2 runs (84 to 96 atoms): 48 to 95 s each on 16 vCPUs (AMD EPYC).", "RPBE single point on a slab in our DFT code, with a search for lower electronic states, 2 runs (84 to 96 atoms): 43 to 98 s each on 16 vCPUs (AMD EPYC, Intel Xeon).", "rev-vdW-DF2 force constants of an adsorbate by finite differences in our DFT code, 2 runs (96 atoms): 539 to 1,656 s each on 16 vCPUs (AMD EPYC, Intel Xeon)."]}